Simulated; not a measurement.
{"formula": "Cu3TaTe3S", "space_group": "R3m", "property": "Pockels effect", "method": {"name": "r²SCAN perturbation theory for χ⁽²⁾, the Raman tensors and the Born charges, and r²SCAN+rVV10 finite displacements for the vibrations at Γ, in a clamped cell at 0 K and at low optical frequency", "program": "The DFT code, with our own scripts for combining those by Veithen, Gonze and Ghosez's formula", "known_error": "In our tests on three crystals whose gaps in r²SCAN are under 1.5 eV, CdSe's r was 0.9 times the measured one, GaAs's 1.4 times, and CuCl's had the wrong sign."}, "notes": ["r is in Voigt's notation, with x along a and z along c. Symmetry gives the entries that aren't listed, and all change sign in the inverted crystal.", "Each largest value is over all polarisations of the light and directions of the field. The field's sense, which isn't given, is the one that makes r positive, and its parts' signs follow that.", "A field E changes the refractive index n by −n³rE/2.", "Copper's filled 3d levels lie too high in r²SCAN, which often makes the gap far too narrow, so the electrons' response may be several times too large.", "The values leave out spin–orbit coupling.", "The remaining notes are on the crystal's structure and ground state.", "r²SCAN+rVV10 puts Cu's and Ag's filled d levels too high, so such a compound's gap is typically 0.6 to 1.1 eV too narrow, and can close."], "structure": {"cell": {"a": 8.12, "c": 10.245}, "sites": [["Cu", "9b", 0.161, 0.839, 0], ["Ta", "3a", 0, 0, 0.1705], ["Te", "9b", 0.1776, 0.8224, 0.2544], ["S", "3a", 0, 0, 0.9452]], "relaxed_in": "r²SCAN+rVV10", "starting_structure": "a calculated one, made by putting other elements into a structure from the Materials Project or the Crystallography Open Database and relaxing it with the learned potential PET-OMat"}, "values": {"largest_r_pm_per_V": 1.62, "largest_n3r_pm_per_V": 39.5, "largest_n3r_over_the_permittivity_along_the_field_pm_per_V": 4.55, "of_the_largest_r": {"light_polarised": "at θ = 82° from z and φ = −30° from x", "field": "at θ = 86° from z and φ = 150° from x", "electrons_part_pm_per_V": 1.82, "ions_part_pm_per_V": -0.21, "clamped_permittivity_along_the_field": 8.67, "vibrations_that_give_most": [{"frequency_cm-1": 109, "part_pm_per_V": -0.22, "kinetic_energy": "58% on Te, 21% on Ta and 19% on Cu"}, {"frequency_cm-1": 257, "part_pm_per_V": -0.04, "kinetic_energy": "82% on S and 13% on Cu"}]}, "r_pm_per_V": {"r22": -1.58, "r33": 0.42, "r51": -0.23, "r13": 0.12}, "electrons_parts_pm_per_V": {"r22": -1.81, "r33": 0.66, "r51": -0.25, "r13": -0.23}, "ions_parts_pm_per_V": {"r22": 0.23, "r33": -0.25, "r51": 0.02, "r13": 0.35}, "refractive_indices_for_light_polarised": {"across c": 2.904, "along c": 2.767}}, "ground_state": {"method": "r²SCAN+rVV10", "program": "dft", "energy_above_hull_meV_per_atom": 18, "magnetic_order": "none"}, "notes_on_the_results": {"notes": ["The electrons' response keeps r²SCAN's own gap, which is about 1.2 eV on its k-mesh, though a mesh can miss the band edges. The cell is clamped, as above its acoustic resonances, so the part that a piezoelectric strain adds is left out.", "The product n³r is largest for about the same light and field as r.", "The ratio of n³r to the clamped permittivity along the field is largest for about the same light and field as r."]}, "run_times": {"this_property": ["r²SCAN DFPT Raman tensors and χ⁽²⁾ with their ground state (8 atoms, 4×4×4 k-mesh, 7×7×7 k-mesh for the density and further k-points of its own for the field's response): 95 s on 16 vCPUs (AMD EPYC).", "r²SCAN+rVV10 finite-difference Γ-point phonons with their ground state (8 atoms, 108 k-points): 46 s on 16 vCPUs (AMD EPYC).", "r²SCAN DFPT permittivity and Born charges with their ground state (8 atoms, 108 k-points, further k-points of its own for the field's response): 17 s on 16 vCPUs (AMD EPYC).", "Together these used 42 vCPU-minutes."]}}